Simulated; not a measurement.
{"series": "surface segregation, as its sublattice changes (dopant: Si; crystal: AlSb; face: (110); cover: none)", "what_changes": "its sublattice", "about": "These values are gathered from the members' own records, and the series may have further members that aren't given here. A pair of members is compared in the methods that have both. The methods disagree on it if two put it in opposite orders, each by more than any stated margin, and it's otherwise too close to tell if one is within that margin. Signs are counted likewise. A percentage is null where the mean size is within the margin. Agreement between methods doesn't show that they're right.", "quantities": [{"quantity": "the segregation energy from a deep layer to the lowest site in the outermost layer of the atoms that it replaces, with any cover left in place, in eV", "methods_and_checks": ["Plane-wave PAW DFT on slabs in the DFT code, with no zero-point terms. The structures were relaxed with r²SCAN+rVV10, and any other method is a single point on those. This sort of step missed our check against measurements. Against 6 measured segregation enthalpies on Si(001) and Ge(001), r²SCAN+rVV10 was off by 0.29 eV on average (53% of their mean size), and too low in 4. On the same structures the error was 0.30 eV (53%) in HSE06-D3(BJ), 0.26 eV (47%) in rev-vdW-DF2, 0.28 eV (51%) in RPBE. Of 9 differences over 0.3 eV between those cases, r²SCAN+rVV10 had the right sign in 8, and was off by 0.39 eV (72%) on average. The references are all one laboratory's, from growth that may not have reached equilibrium, and no compound was checked. RPBE has no dispersion term, so can put a state that dispersion binds, as it does a large adsorbed molecule, far too high. The methods' agreement is therefore also counted without it. "], "members": [{"member": "anion sites", "note": "The program warned of one of its states in HSE06-D3(BJ).", "r²SCAN+rVV10": 0.04, "HSE06-D3(BJ)": -0.29, "rev-vdW-DF2": 0.31, "RPBE": 0.32}, {"member": "cation sites", "note": "On a finer k-mesh, r²SCAN+rVV10 gives -0.68 eV. The program warned of one of its states in HSE06-D3(BJ).", "r²SCAN+rVV10": -0.75, "HSE06-D3(BJ)": -0.83, "rev-vdW-DF2": -0.56, "RPBE": -0.57}], "agreement": {"margin": 0.03, "all methods but RPBE": {"on_each_member's_sign": {"agree": 1, "disagree": 1}, "on_each_pair's_order": {"agree": 1, "disagree": 0}}, "all methods": {"on_each_member's_sign": {"agree": 1, "disagree": 1}, "on_each_pair's_order": {"agree": 1, "disagree": 0}}, "HSE06-D3(BJ) against r²SCAN+rVV10": {"on_each_member's_sign": {"agree": 1, "disagree": 1}, "on_each_pair's_order": {"agree": 1, "disagree": 0}, "mean_difference": -0.205, "mean_absolute_difference_as_percent_of_the_mean_size": 51.9, "mean_absolute_difference_in_changes_between_members_as_percent_of_their_mean_size": 31.6}, "rev-vdW-DF2 against r²SCAN+rVV10": {"on_each_member's_sign": {"agree": 2, "disagree": 0}, "on_each_pair's_order": {"agree": 1, "disagree": 0}, "mean_difference": 0.23, "mean_absolute_difference_as_percent_of_the_mean_size": 58.2, "mean_absolute_difference_in_changes_between_members_as_percent_of_their_mean_size": 10.1}, "RPBE against r²SCAN+rVV10": {"on_each_member's_sign": {"agree": 2, "disagree": 0}, "on_each_pair's_order": {"agree": 1, "disagree": 0}, "mean_difference": 0.23, "mean_absolute_difference_as_percent_of_the_mean_size": 58.2, "mean_absolute_difference_in_changes_between_members_as_percent_of_their_mean_size": 12.7}}}, {"quantity": "the segregation energy from a deep layer to the lowest site in the second outermost layer of the atoms that it replaces, with any cover left in place, in eV", "methods_and_checks": ["Plane-wave PAW DFT on slabs in the DFT code, with no zero-point terms. The structures were relaxed with r²SCAN+rVV10, and any other method is a single point on those. This sort of step missed our check against measurements. Against 6 measured segregation enthalpies on Si(001) and Ge(001), r²SCAN+rVV10 was off by 0.29 eV on average (53% of their mean size), and too low in 4. On the same structures the error was 0.30 eV (53%) in HSE06-D3(BJ), 0.26 eV (47%) in rev-vdW-DF2, 0.28 eV (51%) in RPBE. Of 9 differences over 0.3 eV between those cases, r²SCAN+rVV10 had the right sign in 8, and was off by 0.39 eV (72%) on average. The references are all one laboratory's, from growth that may not have reached equilibrium, and no compound was checked. RPBE has no dispersion term, so can put a state that dispersion binds, as it does a large adsorbed molecule, far too high. The methods' agreement is therefore also counted without it. "], "members": [{"member": "anion sites", "note": "The program warned of one of its states in HSE06-D3(BJ).", "r²SCAN+rVV10": -0.06, "HSE06-D3(BJ)": -0.14, "rev-vdW-DF2": 0.0, "RPBE": 0.02}, {"member": "cation sites", "note": "On a finer k-mesh, r²SCAN+rVV10 gives -0.29 eV. The program warned of one of its states in HSE06-D3(BJ) and RPBE.", "r²SCAN+rVV10": -0.36, "HSE06-D3(BJ)": -0.4, "rev-vdW-DF2": -0.3, "RPBE": -0.32}], "agreement": {"margin": 0.03, "all methods but RPBE": {"on_each_member's_sign": {"agree": 1, "disagree": 0, "too_close_to_tell": 1}, "on_each_pair's_order": {"agree": 1, "disagree": 0}}, "all methods": {"on_each_member's_sign": {"agree": 1, "disagree": 0, "too_close_to_tell": 1}, "on_each_pair's_order": {"agree": 1, "disagree": 0}}, "HSE06-D3(BJ) against r²SCAN+rVV10": {"on_each_member's_sign": {"agree": 2, "disagree": 0}, "on_each_pair's_order": {"agree": 1, "disagree": 0}, "mean_difference": -0.06, "mean_absolute_difference_as_percent_of_the_mean_size": 28.6, "mean_absolute_difference_in_changes_between_members_as_percent_of_their_mean_size": 13.3}, "rev-vdW-DF2 against r²SCAN+rVV10": {"on_each_member's_sign": {"agree": 1, "disagree": 0, "too_close_to_tell": 1}, "on_each_pair's_order": {"agree": 1, "disagree": 0}, "mean_difference": 0.06, "mean_absolute_difference_as_percent_of_the_mean_size": 28.6, "mean_absolute_difference_in_changes_between_members_as_percent_of_their_mean_size": 0.0}, "RPBE against r²SCAN+rVV10": {"on_each_member's_sign": {"agree": 1, "disagree": 0, "too_close_to_tell": 1}, "on_each_pair's_order": {"agree": 1, "disagree": 0}, "mean_difference": 0.06, "mean_absolute_difference_as_percent_of_the_mean_size": 28.6, "mean_absolute_difference_in_changes_between_members_as_percent_of_their_mean_size": 13.3}}}]}